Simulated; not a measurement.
{"formula": "CrCo2Pt", "space_group": "P4/mmm", "property": "relaxed structure and formation energy", "method": {"name": "r²SCAN", "program": "dft", "known_error": "On magnetic metals in our tests, it missed measured formation enthalpies by 0.08 eV per atom and volumes by 2% on average. Its competing phases and elements may have used any of our builds. Put on one zero, their energies agreed within 0.13 meV per atom in nine of ten, but about one magnetic run in fifty ended in another state."}, "notes": ["A learned potential took the relaxation's first steps, and DFT finished it. No distortion of lower symmetry was looked for, except any that an order of spins or orbitals brings, so the crystal may be unstable against one.", "The values with spin–orbit coupling rest on a further run, with no atom moved and the spins started along c. All the others leave it out.", "The hull is built from a list of measured and predicted phases of these elements, in the same method. Most of those were relaxed by a learned potential and then loosely by DFT, which in a few left the potential's cell as it was.", "In our tests the cohesive energies of 22 transition metals missed by 0.4 eV per atom on average, and a compound carries its elements' errors in proportion.", "The states at the Fermi level are averaged over about 0.1 eV.", "The formation energy is relative to antiferromagnetic bcc Cr, ferromagnetic fcc Co (lower in r²SCAN than its usual form) and fcc Pt.", "Our list of phases has no other structure of this formula, so none was compared.", "r²SCAN puts the magnetic metals Cr, Fe and Co too low in energy beside many of their compounds, so one that has been made can seem unstable, most of all where that element is among its competing phases. In our tests, the formation energies of CoSb, Co₂P, Zr₂Co, HfCo₂, FeGe, FeSi and Cr₃Si lay about 0.1 to 0.2 eV per atom above measured ones, but those of Pt's alloys with Cr or Fe (CrPt₃, FePt, FePt₃ and Fe₃Pt) lay about as far below.", "r²SCAN can give a metal moments that are too large, or that the real one lacks, and can choose the wrong order."], "structure": {"cell": {"a": 3.658, "c": 3.764}, "sites": [["Cr", "1a", 0, 0, 0], ["Co", "2e", 0, 0.5, 0.5], ["Pt", "1c", 0.5, 0.5, 0]], "relaxed_in": "r²SCAN", "before_relaxation": {"source": "a calculated one from the Alexandria database", "space_group": "P4/mmm", "cell": {"a": 3.683, "c": 3.675}, "sites": [["Cr", "1a", 0, 0, 0], ["Co", "2e", 0, 0.5, 0.5], ["Pt", "1c", 0.5, 0.5, 0]]}}, "values": {"formation_energy_eV_per_atom": -0.081, "energy_above_hull_meV_per_atom": 158, "cohesive_energy_eV_per_atom": 4.74, "band_gap_eV": 0.0, "states_at_fermi_level_per_eV_per_atom": 0.65, "unenhanced_sommerfeld_coefficient_mJ_per_K2_per_mol_of_atoms": 1.53, "density_g_per_cm3": 12.03, "volume_Å3_per_atom": 12.59, "magnetic_order": "ferrimagnetic", "kind_of_order_is_decided_in_this_method": true, "net_moment_μB_per_formula_unit": 0.12, "formation_energy_with_spin_orbit_eV_per_atom": -0.078, "band_gap_with_spin_orbit_eV": 0.0, "states_at_fermi_level_with_spin_orbit_per_eV_per_atom": 0.66, "dimensions_of_bonding": 3, "is_polar": false, "nearest_neighbours_Å": {"Co–Co": 2.59, "Cr–Pt": 2.59}, "neighbours": {"Cr": "4 Pt at 2.59 Å and 8 Co at 2.62 Å [cuboctahedron]", "Co": "4 Co at 2.59 Å, 4 Cr at 2.62 Å and 4 Pt at 2.62 Å [cuboctahedron]", "Pt": "4 Cr at 2.59 Å and 8 Co at 2.62 Å [cuboctahedron]"}, "shortest_distances_of_other_pairs_Å": {"Cr–Cr": 3.66, "Pt–Pt": 3.66}, "lowest_mixture_of_other_formulas": [{"formula": "CrPt", "space_group": "P4/mmm", "share_of_atoms": 0.5, "formation_energy_eV_per_atom": -0.477, "structure_is_from": "the Materials Project"}, {"formula": "Co", "share_of_atoms": 0.5}], "energy_above_that_mixture_meV_per_atom": 158}, "run_times": {"relaxation_and_ground_state": ["The learned potential PET-OMat, first guess at the structure, which DFT may not use (4 atoms): 8 s on 4 vCPUs (AMD EPYC).", "r²SCAN single point, 15 runs: from 8 s (4 atoms, 200 k-points, spin-polarised) to 41 s (8 atoms, 432 k-points, spin-polarised, light settings) on 4 vCPUs (AMD EPYC), summing to 5.1 min.", "r²SCAN single point, 2 runs (8 atoms, 432 k-points, spin-polarised, light settings): 14 to 24 s each on 16 vCPUs (AMD EPYC).", "r²SCAN relaxation, 3 runs (4 atoms, spin-polarised): from 15 s (720 k-points, 6 steps) to 17 s (686 k-points, 8 steps) on 4 vCPUs (AMD EPYC), summing to 48 s.", "r²SCAN relaxation, 4 runs (spin-polarised): from 15 s (8 atoms, 7×7×7 k-mesh, 4 steps) to 34 s (8 atoms, 432 k-points, 9 steps) on 16 vCPUs (AMD EPYC), summing to 85 s.", "r²SCAN single point with band energies (4 atoms, 3,888 k-points, bands at 370 k-points, spin-polarised): 14 s on 16 vCPUs (AMD EPYC).", "r²SCAN single point with density of states (4 atoms, 2,662 k-points, spin-polarised): 26 s on 4 vCPUs (AMD EPYC).", "r²SCAN+SOC single point with density of states (4 atoms, 2,662 k-points): 25 s on 16 vCPUs (AMD EPYC).", "Together these used 69 vCPU-minutes."]}}